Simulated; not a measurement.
{"formula": "Sr(SCN)2", "space_group": "C2/c", "property": "point defect", "of": {"defect": "interstitial S"}, "method": {"name": "DD-RSH-CAM supercell at one k-point, with the atoms held where r²SCAN left them after a search in PBEsol, and corrected for its size", "program": "VASP 6.6.1, with our DFT code for the band gap and the permittivities, and pydefect 0.10.1 for the correction"}, "notes": ["Charges from +2 to −2 were calculated, in a supercell of 56 atoms whose images lie 10.5 Å apart. There, at one mean-value k-point, away from Γ, VASP relaxed 22 defect structures with PBEsol, and then, with r²SCAN, the best at each charge that the defect held. A relaxation stops, often at its first step in the second functional, once it is predicted to gain under 4 meV more in the first or 8 meV in the second, and that gain is counted. One that runs out of steps may have up to 50 meV left. The size correction (after Kumagai and Oba) uses a static permittivity of 5.4 to 6.9 by axis.", "Each charge's spin was chosen at a k-point that splits degenerate levels, and in PBEsol unless another came close there, so a higher one may be the true one. Only its likeliest places were calculated, so a lower one may have been missed. Only the nearest neighbours are listed, so longer bonds may be left out.", "The remaining notes are on the crystal's structure and ground state.", "The gap in r²SCAN is typically 20 to 30% too narrow, by our tests."], "caution": "Some of these results are doubtful; see the notes after them.", "structure": {"cell": {"a": 10.012, "b": 6.613, "c": 8.127, "beta": 90.42}, "sites": [["Sr", "4e", 0, 0.095, 0.25], ["C", "8f", 0.1182, 0.3594, 0.8957], ["N", "8f", 0.0592, 0.2187, 0.9467], ["S", "8f", 0.2012, 0.4502, 0.3228]], "relaxed_in": "r²SCAN", "starting_structure": "a measured one from the Crystallography Open Database"}, "values": {"host_band_gap_eV": 6.52, "stable_charges": [2, 1, 0, -1, -2], "transition_levels": [{"charges": "+2/+1", "above_valence_band_eV": 1.21, "below_conduction_band_eV": 5.32}, {"charges": "+1/0", "above_valence_band_eV": 1.25, "below_conduction_band_eV": 5.28}, {"charges": "0/-1", "above_valence_band_eV": 4.25, "below_conduction_band_eV": 2.27}, {"charges": "-1/-2", "above_valence_band_eV": 4.37, "below_conduction_band_eV": 2.15}]}, "ground_state": {"method": "r²SCAN", "program": "our DFT code", "energy_above_hull_meV_per_atom": 144, "magnetic_order": "none"}, "notes_on_the_results": {"notes": ["VASP then ran DD-RSH-CAM on five of the defect's structures and on the perfect cell, with the atoms held. Those are the states that were stable in r²SCAN or might become so, and the hybrid hasn't tested any other charge. The valence-band top is the perfect cell's highest level, moved by r²SCAN's step from its k-point to the true top, and the gap of 6.5 eV is DD-RSH-CAM's by our DFT code. DD-RSH-CAM's share of exact exchange falls from 100% at short range to 31% at long range, which is the inverse of the crystal's electronic permittivity, and is half way between at 0.4 Å.", "As the Fermi level rises through the gap, the defect's charge goes from +2 to +1, then 0, then −1, then −2. (+2/+1) lies 1.21 eV above the valence-band top and 5.32 eV below the conduction-band bottom. (+1/0) lies 1.25 eV above the valence-band top and 5.28 eV below the conduction-band bottom. (0/−1) lies 4.25 eV above the valence-band top and 2.27 eV below the conduction-band bottom. (−1/−2) lies 4.37 eV above the valence-band top and 2.15 eV below the conduction-band bottom.", "Counting from the valence-band top, the study from r²SCAN's energies, in HSE06's gap of 5.0 eV, has (+2/+1) at 0.36 eV; (+1/0) at 0.61 eV; (0/−1) at 3.24 eV; (−1/−2) at 3.50 eV. That puts (+2/+1) 4.65 eV, (+1/0) 4.40 eV, (0/−1) 1.77 eV and (−1/−2) 1.51 eV below HSE06's conduction-band bottom.", "At a charge of −2, it has 3 Sr at 2.82 to 2.94 Å, 2 N at 3.13 to 3.42 Å, 2 S at 3.28 to 3.41 Å and 2 C at 3.38 Å, and one S atom has moved 1.5 Å away from it. At a charge of −1, with one unpaired electron and 72% of the atoms' spin on one S, it has 2 S at 2.62 to 3.08 Å, 3 Sr at 3.04 to 3.17 Å and 1 N at 3.15 Å, and one S atom has moved 0.9 Å away from it. At a charge of 0, it has 1 S at 2.05 Å, and one S atom has moved 0.8 Å away from it. At a charge of +1, with one unpaired electron and 58% of the atoms' spin on one S, it has 2 S at 2.40 Å. At a charge of +2, it has 4 S at 2.36 to 2.56 Å, and 2 S atoms have moved 0.8 to 1.0 Å towards it.", "At a charge of −2, DD-RSH-CAM leaves a force of 1.0 eV/Å, net of any in the perfect cell, on an atom, so that state might gain up to some tenths of an eV by relaxing.", "The charges +1 and −1 are stable by 0.06 eV at most, which is within this method's error, so they may not all be stable. In the study in r²SCAN, the last hole at a charge of +2 is bound hardly more deeply, if at all, than one that traps itself in the perfect crystal, which gains 0.36 eV with its self-interaction avoided. So it may belong or pass to the host, and that charge may not be stable."], "on_the_method": {"known_error": "This sort of defect wasn't checked systematically, but donors' levels deeper than 0.1 eV were 0.4 eV from measured ones on average, and anion vacancies' 0.2 eV."}}, "run_times": {"this_property": ["Our DFT code, r²SCAN DFPT permittivity and Born charges with their ground state (14 atoms, 45 k-points, further k-points of its own for the field's response): 9 s on 16 vCPUs (AMD EPYC).", "Our DFT code, RPA@r²SCAN dielectric matrix at one q-point with its ground state (14 atoms, 3 k-points, 1,122 empty bands, 150 eV screening cutoff): 28 s on 16 vCPUs (AMD EPYC).", "Our DFT code, DD-RSH-CAM single point (14 atoms, 24 k-points): 42 s on 16 vCPUs (AMD EPYC).", "Our DFT code, DD-RSH-CAM's screened stand-in single point with band energies (14 atoms, 24 k-points, bands at 8 k-points): 1.9 min on 16 vCPUs (AMD EPYC).", "Our DFT code, r²SCAN single point (14 atoms, 45 k-points): 9 s on 4 vCPUs (AMD EPYC).", "Our DFT code, HSE06 single point with band energies (14 atoms, 24 k-points, bands at 8 k-points): 95 s on 16 vCPUs (AMD EPYC).", "Our DFT code, r²SCAN single point with band energies (14 atoms, 75 k-points, bands at 4 k-points): 10 s on 4 vCPUs (AMD EPYC).", "Our DFT code, r²SCAN DFPT Γ-point phonons, permittivity and Born charges with their ground state (14 atoms, 45 k-points, further k-points of its own for the field's response): 19 s on 16 vCPUs (AMD EPYC).", "pydefect, finite-size charge corrections, 22 runs: 2 to 3 s each on 4 vCPUs, summing to 50 s.", "Its runs, timed or not, include those on the perfect crystal, and the semilocal search for the defect's structures."]}}